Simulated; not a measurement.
{"formula": "Tl3AcSc2Se6", "space_group": "C2/m", "property": "Bader charges", "method": {"name": "r²SCAN+rVV10, with Bader's analysis of the density", "program": "our DFT code", "known_error": "In our tests on over 100 crystals, our DFT code's and VASP's mean charges of an element differed by 0.01 e in the median, and by about 0.3 e at most, in perchlorates, where our DFT code's match a calculation with all the electrons."}, "notes": ["A Bader charge is not an oxidation state: in a salt it's usually smaller, and in an alloy it also counts how the atoms share the space.", "Our own script averages the atoms' charges, and gives any maximum of the density on a bond between two like atoms of a non-metal or metalloid to those atoms.", "The values leave out spin–orbit coupling.", "The remaining notes are on the crystal's structure and ground state.", "Without spin–orbit coupling, a narrow gap in r²SCAN+rVV10 of a compound of Sb, Te, Hg or Tl can be too wide as well as too narrow."], "structure": {"cell": {"a": 7.196, "b": 12.373, "c": 7.993, "beta": 107.28}, "sites": [["Tl", "2a", 0, 0, 0], ["Tl", "4g", 0, 0.3422, 0], ["Sc", "4h", 0, 0.1666, 0.5], ["Ac", "2d", 0, 0.5, 0.5], ["Se", "4i", 0.1988, 0, 0.6974], ["Se", "8j", 0.2476, 0.1837, 0.2935]], "relaxed_in": "r²SCAN+rVV10", "starting_structure": "a calculated one from the Alexandria database"}, "values": {"mean_charges_e": {"Tl": 0.56, "Sc": 1.81, "Ac": 1.98, "Se": -1.21}, "mean_basin_volumes_Å3": {"Tl": 30.6, "Sc": 11.2, "Ac": 25.0, "Se": 33.4}}, "ground_state": {"method": "r²SCAN+rVV10", "program": "our DFT code", "energy_above_hull_meV_per_atom": 41, "magnetic_order": "none"}, "run_times": {"this_property": ["Our DFT code, r²SCAN+rVV10 single point with Bader charges (12 atoms, 108 k-points): 33 s on 16 vCPUs (Intel Xeon)."]}}